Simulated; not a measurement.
{"formula": "HfPt", "space_group": "Cmcm", "property": "relaxed structure and ground state", "method": {"name": "revPBE+D3", "program": "dft", "in_general": "The crystal is relaxed with density functional theory in a plane-wave PAW code, using revPBE+D3, with spin. That is revPBE, a GGA functional, with the D3(BJ) correction for dispersion forces. DFT starts from a learned potential's guess (PET-MAD or PET-OMat) where that lies near the starting structure, and from the starting structure too where the guess goes far. A few collinear magnetic orders are tried wherever a moment survives, and the relaxation keeps the starting symmetry unless such an order lowers it. All this is at 0 K, for perfectly ordered crystals, without zero-point energy, spin–orbit coupling or a Hubbard U."}, "structure": {"cell": {"a": 3.319, "b": 10.247, "c": 4.291}, "sites": [["Hf", "4c", 0, 0.1435, 0.25], ["Pt", "4c", 0, 0.4083, 0.25]], "relaxed_in": "revPBE+D3", "starting_structure": "a calculated one from the Materials Project", "before_relaxation": {"space_group": "Cmcm", "cell": {"a": 3.37, "b": 10.32, "c": 4.263}, "sites": [["Hf", "4c", 0, 0.1423, 0.25], ["Pt", "4c", 0, 0.4069, 0.25]]}}, "values": {"volume_Å3_per_atom": 18.24, "density_g_per_cm3": 17.0, "formation_energy_eV_per_atom": -1.059, "band_gap_eV": 0.0, "magnetic_order": "none"}, "notes_on_the_results": {"notes": ["Relaxed HfPt: space group Cmcm, 4 atoms in the primitive cell, 18.24 Å³ per atom, 17.00 g/cm³", "Neighbours: Hf has 7 Pt (1 at 2.71, 4 at 2.76 and 2 at 2.93 Å) and 6 Hf (2 at 3.32 and 4 at 3.48 Å). Pt has 7 Hf (1 at 2.71, 4 at 2.76 and 2 at 2.93 Å) and 2 Pt at 2.85 Å.", "Formation energy: −1.059 eV per atom, from hcp Hf (space group P6_3/mmc) and fcc Pt (space group Fm-3m).", "Magnetism: no moments. No lower state came from starting with parallel spins.", "Band gap (revPBE+D3): none, so it is a metal. The density of states at the Fermi level, averaged over about 0.1 eV, is 0.42 per eV per atom."]}, "run_times": {"this_calculation": ["revPBE+D3 single point, 4 runs (4 atoms): from 4 s (432 k-points, light settings) to 14 s (144 k-points, spin-polarised) on 4 vCPUs, summing to 35 s.", "revPBE+D3 relaxation (4 atoms, 540 k-points, 6 steps): 10 s on 4 vCPUs (AMD EPYC).", "revPBE+D3 relaxation (4 atoms, 3,000 k-points, 6 steps): 22 s on 16 vCPUs (AMD EPYC).", "revPBE+D3 single point with band energies (4 atoms, 576 k-points, bands at 490 k-points): 12 s on 4 vCPUs (AMD EPYC).", "s-dftd3, D3 dispersion energies at several volumes (4 atoms): 1 s on 4 vCPUs (AMD EPYC).", "Together these used 9.7 vCPU-minutes."]}}